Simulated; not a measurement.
{"formula": "Ga2Al2GeO8", "space_group": "C2/m", "property": "effective masses", "method": {"name": "r²SCAN without spin–orbit coupling or phonons, as the bare bands' conductivity masses, averaged over each edge's carriers at 300 K", "program": "The DFT code and BoltzTraP2 26.3.1", "known_error": "We have no test on bands as narrow as its holes', whose masses depend strongly on the functional, and whose real carriers often hop as small polarons, while in our tests the electrons' masses of 12 semiconductors were 8% off HSE06's."}, "notes": ["A carrier's mass is the harmonic mean over directions.", "The distance to the next band is the least at one k-point, among the states within 0.1 eV of the edge.", "Coordinates of k are in the reciprocal axes of the conventional cell.", "The remaining notes are on the crystal's structure and ground state.", "The gap in r²SCAN is typically 20 to 30% too narrow, by our tests."], "structure": {"cell": {"a": 11.919, "b": 2.943, "c": 9.282, "beta": 125.06}, "sites": [["Ga", "4i", 0.4603, 0, 0.2836], ["Al", "4i", 0.2438, 0, 0.6362], ["Ge", "2a", 0, 0, 0], ["O", "4i", 0.1155, 0, 0.6905], ["O", "4i", 0.1596, 0, 0.2228], ["O", "4i", 0.3517, 0, 0.5364], ["O", "4i", 0.4339, 0, 0.0677]], "relaxed_in": "r²SCAN", "starting_structure": "a calculated one from the Open Quantum Materials Database"}, "values": {"electron_mass_mₑ": 0.37, "electron_masses_by_direction_mₑ": {"along b": 0.34, "at 15° from the normal to the ab plane": 0.36, "at 15° from a": 0.41}, "electron_density_of_states_mass_mₑ": 0.36, "effective_density_of_conduction_states_at_300_K_per_cm3": 5.5e+18, "conduction_bottom_at": "Γ", "distance_to_the_next_conduction_band_eV": 2.04, "hole_mass_mₑ": 4.4, "hole_masses_by_direction_mₑ": {"at 13° from the normal to the ab plane": 2.9, "along b": 4.2, "at 13° from a": 11}, "hole_density_of_states_mass_mₑ": 5.9, "effective_density_of_valence_states_at_300_K_per_cm3": 3.6e+20, "valence_top_at": "near k = (0.59, 0, −0.2)", "distance_to_the_next_valence_band_eV": 0.24}, "ground_state": {"method": "r²SCAN", "program": "dft", "energy_above_hull_meV_per_atom": 5, "magnetic_order": "none"}, "run_times": {"this_property": ["r²SCAN single point with band energies, 5 runs (13 atoms, 81 k-points): from 4 s (bands at 125 k-points) to 7 s (bands at 320 k-points) on 16 vCPUs (AMD EPYC), summing to 32 s.", "r²SCAN single point with band energies (13 atoms, 81 k-points, bands at 1 k-point): 6 s on 4 vCPUs (AMD EPYC).", "BoltzTraP2, band interpolation and Boltzmann transport (13 atoms, 3 bands, 494 irreducible k-points): 7 s on 4 vCPUs (Intel Xeon).", "Together these used 9.4 vCPU-minutes."]}}